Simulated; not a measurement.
{"formula": "V6Cr5Si", "space_group": "Immm", "property": "electric field gradients and quadrupole couplings", "method": {"name": "r²SCAN", "program": "dft", "known_error": "In our tests on 74 crystals, none a known magnet or with a U, 83 quadrupole couplings lay typically 10% from the measured ones, but small ones can be far off, and in four salts with nearly degenerate d orbitals Fe's Mössbauer splittings were mostly 1.6 to 3 times too large."}, "notes": ["The gradients are for atoms at rest. Vzz is the tensor's principal value of largest size. A coupling is the size of eQVzz/h, for the isotope's tabulated quadrupole moment Q (Stone, IAEA, INDC(NDS)-0833, 2021). A site's number counts its element's sites in the structure's order.", "The gradients are those of the magnetic state, whose order, uneven filling of the orbitals or slight distortion can give a site a gradient or an asymmetry that the structure's symmetry forbids. Where it makes a site's atoms differ, the largest is given. An NQR line leaves out the hyperfine field of that order, which would split it.", "The remaining notes are on the crystal's structure and ground state.", "r²SCAN puts the magnetic metals Cr, Fe and Co too low in energy beside many of their compounds, so one that has been made can seem unstable, most of all where that element is among its competing phases.", "r²SCAN can give a metal moments that are too large, or that the real one lacks, and can choose the wrong order."], "caution": "Some of these results are doubtful; see the notes after them.", "values": {"sites": {"V1": {"Vzz_1e21_V_per_m2": 2.03, "asymmetry": 0.76, "Vzz_axis": "along a", "isotope": "51V", "quadrupole_coupling_size_MHz": 2.55, "highest_NQR_line_MHz": 0.513}, "V2": {"Vzz_1e21_V_per_m2": 1.84, "asymmetry": 0.11, "Vzz_axis": "along its bonds to Cr and Si", "isotope": "51V", "quadrupole_coupling_size_MHz": 2.31, "highest_NQR_line_MHz": 0.495}, "Cr1": {"Vzz_1e21_V_per_m2": 5.5, "asymmetry": 0.04, "isotope": "53Cr", "quadrupole_coupling_size_MHz": 19.9, "highest_NQR_line_MHz": 9.97}, "Cr2": {"Vzz_1e21_V_per_m2": -0.18, "asymmetry": 0.99, "isotope": "53Cr", "quadrupole_coupling_size_MHz": 0.653, "highest_NQR_line_MHz": 0.376}, "Cr3": {"Vzz_1e21_V_per_m2": -2.01, "asymmetry": 0.38, "isotope": "53Cr", "quadrupole_coupling_size_MHz": 7.28, "highest_NQR_line_MHz": 3.73}, "Si": {"Vzz_1e21_V_per_m2": 0.52, "asymmetry": 0.63}}}, "structure": {"cell": {"a": 4.128, "b": 5.88, "c": 12.443}, "sites": [["V", "4g", 0, 0.24, 0], ["V", "8l", 0, 0.2534, 0.3314], ["Cr", "2b", 0, 0.5, 0.5], ["Cr", "4i", 0, 0, 0.1688], ["Cr", "4j", 0.5, 0, 0.3407], ["Si", "2c", 0.5, 0.5, 0]], "relaxed_in": "r²SCAN", "starting_structure": "a calculated one from the Alexandria database"}, "ground_state": {"method": "r²SCAN", "program": "dft", "energy_above_hull_meV_per_atom": 71, "magnetic_order": "ferrimagnetic"}, "notes_on_the_results": {"notes": ["By Löwdin's projections, V1's d orbitals hold 3.99 electrons, and dxy + dx²−y² − (dxz + dyz)/2 − dz² is +0.10, with z along the axis of Vzz; V2's d orbitals hold 3.93 electrons, and dxy + dx²−y² − (dxz + dyz)/2 − dz² is +0.10, with z along the axis of Vzz. These counts move charge from anions to cations, so they compare only between sites with like neighbours, and to about 0.03 electron. A positive imbalance makes Vzz more positive, but uneven p orbitals, which aren't counted, often outweigh it.", "At Cr1, Cr2, Cr3 and Si, a coarser mesh of k-points may change the gradient by up to a quarter, or by 0.04 × 10²¹ V/m² where it is small.", "Where the asymmetry is near 1, Vzz's sign and axis say little."]}, "run_times": {"this_property": ["r²SCAN single point with electric field gradients, 2 runs (12 atoms, spin-polarised): 40 s (560 k-points) and 96 s (1,280 k-points) on 16 vCPUs (AMD EPYC).", "r²SCAN single point (12 atoms, 560 k-points, spin-polarised): 49 s on 16 vCPUs (AMD EPYC).", "Together these used 49 vCPU-minutes."]}}